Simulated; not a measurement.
{"series": "Guests making the same hops into vacancies of amorphous Ta₂N, in which only the guest changes", "guest": "Ta", "host": "amorphous Ta₂N", "what": "One Ta atom on a site of Ta, hopping into a vacancy of that site's element beside it. A real glass needn't diffuse by vacancies, which can close up, above all when it's warm.", "method": "Plane-wave PAW DFT in our DFT code, in neutral cells at the host's own lattice, with a Gaussian smearing of 0.1 eV and no vibrational terms. r²SCAN relaxed the atoms to about 0.025 eV/Å, and ran climbing-image elastic bands to 0.06, at the one k-point (¼, ¼, ¼) and without the program's default test that a top has only one unstable direction. Its energies are single points with a search for lower electronic states, on a shifted 2×2×2 mesh, with a smooth cutoff centred on 510 eV, and are extrapolated to no smearing. PBEsol and RPBE have the same structures, scaled to the host's volume in that functional, with no relaxation or search of their own, so a very low barrier can come out negative. They start from r²SCAN's state, or for a foreign guest from V to Ni afresh, with a moment on it.", "search": "The learned potential PET-MAD-S 1.6 tried 24 random vacancies, each with up to three of its nearest like atoms. 23 stayed open at both ends of a hop with a barrier, and each took its easiest such hop. r²SCAN ran 12 of them for the host's own atom, and these are among those that it confirmed. So they aren't a fair sample of all its sites, and probably favour that atom over a guest. A guest starts from that atom's band. The potential also relaxed three bowed paths for it, and r²SCAN ran the lowest that went another way, if that was about as low. Other neighbours' hops, and the vacancy's way back round the guest, weren't tried.", "definitions": "The substitution energy is that of exchanging a host atom for the guest, with both elements as reservoirs. It and the binding count from any lower state to which the host relaxed once its atom was put back (host_settled_by_eV). A vacancy's formation energy is against its own element too. The binding is positive where the guest makes the vacancy cheaper to form. The barrier is the path's top over its start. The activation over the host's own atom is the guest's barrier, less that atom's on the same hop and less the binding. An element's reference is its crystal, relaxed in each functional: body-centred cubic Ta. A rate is (kT/h) exp(−barrier/kT), with that prefactor assumed, for a guest that is already at the start. It ignores the hop back, and so is no rate of diffusion. Neighbours lie within 0.45 Å of the sum of the two covalent radii. Charges and volumes are Bader's, and are null where the program warned of unstable basins at or beside the guest, and for Be, whose charges proved erratic. Moments are Hirshfeld's, and in a host that is otherwise no magnet a small one on the cell alone may be an artefact. atoms_near lists those within 3.6 Å of the guest, by their x, y and z from it in Å. band is at the one k-point, and gives each image's distance of the guest from its start in Å, and its energy in eV. Of the other bands, an unfinished one was usually stopped as too high, so its top is no saddle, and one to no well ends under 0.05 eV below its top. band's_warnings are the program's own codes. estimated_change_at_a_relaxed_volume_eV comes from the pressures and the bulk modulus, and isn't included in any value.", "lab_check": "This sort of host hasn't been checked. In metallic glasses, changes between guests in the main method's mean activation over the host's own atom missed those in measured activation energies of diffusion by 105% of their size.", "known_errors": "Sites differ, and one guest's barriers in one host scatter by a median 60% of their mean. A missed path leaves a barrier too high. Twice as many bowed paths from another seed moved 48 barriers by a mean of 0.000 eV (0.0% of their mean size). Going from the one k-point to the mesh moved 1309 barriers of voids and vacancies by a mean of 0.05 eV (5% of their mean size), and a 3×3×3 mesh then moved 16 voids' barriers by a mean of 0.02 eV (1% of their mean size). VASP's r²SCAN, on the same structures, differed from 23 barriers by a mean of 0.005 eV (0.5% of their mean size). The test of a top's order left 13 voids' barriers unchanged, 12 of them in metallic glasses. Three more, in trial cells of nitrides, gave no comparison, as the repeat found a lower start. No larger cell was tried.", "the_host": {"cells": "3 periodic cells with no surface, chosen from four or five for a low energy and no strong Bragg peak, though so small a cell can be partly ordered or demixed. Learned potentials quenched them from the melt (NEP89, under 1 GPa, at about 600 K/ps; PET-MAD-S 1.6 at about 3000 K/ps), with springs to keep hot anions from pairing. The learned PET-MAD-S 1.6 annealed each briefly and kept whichever of 460 or more local disturbances, swaps of unlike atoms among them, lowered it, and r²SCAN relaxed it to about zero stress. Such a glass can still settle further, and a deposited film can be more porous, less pure or crystalline.", "atoms_in_a_cell": {"N": 36, "Ta": 72}, "in_r²SCAN_without_spin": {"density_g_cm3": 14.87, "one_cell's_rough_bulk_modulus_GPa": 240, "states_at_the_Fermi_level_per_eV_and_atom": 0.42, "mean_Bader_charges_e": {"N": -1.76, "Ta": 0.88}}}, "over_the_hops": {"on_Ta_sites": {"barrier_eV": {"count": 4, "mean": {"r²SCAN": 0.67, "PBEsol": 0.69, "RPBE": 0.67}, "r²SCAN's_range": [0.29, 1.17], "r²SCAN's_standard_error": 0.19, "methods'_agreement_beyond_0.05_eV": {"on_each_member's_sign": {"agree": 4, "disagree": 0}, "on_each_pair's_order": {"agree": 5, "disagree": 0, "too_close_to_tell": 1}}}}}, "hops": [{"hop": 1, "cell": 1, "between_sites_of": "Ta", "barrier_eV": {"r²SCAN": 0.29, "PBEsol": 0.47, "RPBE": 0.35}, "end_over_start_eV": {"r²SCAN": -1.2, "PBEsol": -0.95, "RPBE": -1.07}, "vacancy's_formation_energy_with_no_guest_eV": {"r²SCAN": 2.66, "PBEsol": 2.77, "RPBE": 2.37}, "log10_of_the_hop's_rate_per_s": {"100 °C": {"r²SCAN": 8.9, "PBEsol": 6.6, "RPBE": 8.1, "spread": 2.3}, "400 °C": {"r²SCAN": 11.0, "PBEsol": 9.7, "RPBE": 10.5, "spread": 1.3}}, "in_r²SCAN": {"at_the_start": {"neighbours": {"N": {"count": 4, "shortest_Å": 2.03, "mean_Å": 2.19}, "Ta": {"count": 9, "shortest_Å": 2.71, "mean_Å": 3.07}}, "charge_e": 1.28, "volume_Å³": 16.2, "moment_μB": 0.0}, "at_the_top": {"neighbours": {"N": {"count": 4, "shortest_Å": 2.04, "mean_Å": 2.27}, "Ta": {"count": 9, "shortest_Å": 2.85, "mean_Å": 3.11}}, "charge_e": 1.28, "volume_Å³": 16.3, "moment_μB": 0.0, "atoms_near": "N 0.71 0.63 -1.80; N 0.24 -1.63 1.35; N -0.06 1.03 2.06; N -1.73 -0.16 -1.95; Ta 1.52 -0.36 2.39; Ta 1.48 -2.50 0.04; Ta -1.82 0.07 2.33; Ta -1.15 1.86 -2.00; Ta -2.96 -0.79 -0.48; Ta 2.64 -0.55 -1.77; Ta -0.18 -0.96 -3.14; Ta -1.61 -2.67 1.05; N -3.09 0.84 0.90; N 1.30 -2.16 -2.18; Ta 3.05 1.45 0.37; N 1.72 2.95 0.99"}, "moving_most_across_the_top": "the guest", "at_the_end": {"neighbours": {"N": {"count": 3, "shortest_Å": 2.1, "mean_Å": 2.29}, "Ta": {"count": 11, "shortest_Å": 2.63, "mean_Å": 3.19}}, "charge_e": 0.83, "volume_Å³": 17.2, "moment_μB": 0.0}, "jump_Å": 3.42, "neighbours_left_behind": 10, "other_atoms_that_moved_over_1_Å": [], "band": [[0.0, 0.0], [0.5, 0.22], [0.9, 0.29], [1.1, 0.14], [1.6, -0.02], [2.1, -1.01], [2.1, -0.82], [2.2], [2.5, -0.54], [3.2, -0.86], [3.4, -1.17]], "moved_with_spin": false, "rise_in_the_cell's_pressure_from_start_to_top_GPa": -0.13, "estimated_change_at_a_relaxed_volume_eV": {"barrier": 0.0}}}, {"hop": 2, "cell": 1, "between_sites_of": "Ta", "barrier_eV": {"r²SCAN": 1.17, "PBEsol": 1.09, "RPBE": 1.15}, "end_over_start_eV": {"r²SCAN": -0.09, "PBEsol": -0.12, "RPBE": -0.16}, "vacancy's_formation_energy_with_no_guest_eV": {"PBEsol": 1.79, "RPBE": 1.34}, "log10_of_the_hop's_rate_per_s": {"100 °C": {"r²SCAN": -2.9, "PBEsol": -1.8, "RPBE": -2.7, "spread": 1.1}, "400 °C": {"r²SCAN": 4.4, "PBEsol": 5.0, "RPBE": 4.5, "spread": 0.6}}, "in_r²SCAN": {"at_the_start": {"neighbours": {"N": {"count": 4, "shortest_Å": 1.99, "mean_Å": 2.12}, "Ta": {"count": 11, "shortest_Å": 2.8, "mean_Å": 3.16}}, "charge_e": 1.55, "volume_Å³": 14.0, "moment_μB": 0.0, "atoms_near": "N 1.98 0.09 -0.25; N -1.47 1.42 -0.16; N -1.55 -1.37 -0.64; N -0.73 -0.16 2.14; Ta -1.54 -1.91 1.35; Ta -0.55 1.82 -2.16; Ta 2.35 -1.83 -0.65; Ta 2.10 1.94 -1.08; Ta -0.31 3.11 0.36; Ta -0.17 -2.90 -1.24; Ta -1.86 -0.58 -2.52; Ta 2.74 0.48 1.57; Ta -2.36 1.23 1.81; Ta 0.23 1.67 2.93"}, "at_the_top": {"neighbours": {"N": {"count": 4, "shortest_Å": 2.03, "mean_Å": 2.22}, "Ta": {"count": 8, "shortest_Å": 2.59, "mean_Å": 3.03}}, "charge_e": 1.3, "volume_Å³": 14.5, "moment_μB": 0.0, "atoms_near": "N 1.92 0.31 0.59; N -1.67 -1.25 0.01; N -1.40 1.50 0.79; N -0.28 -1.32 -2.19; Ta -0.58 2.17 -1.30; Ta -1.29 -1.41 2.07; Ta -2.22 -0.08 -1.74; Ta -0.20 -2.82 -0.53; Ta 2.43 -1.62 0.32; Ta 2.11 2.17 -0.19; N -0.61 0.13 3.20; Ta -0.33 3.25 1.27; N 2.79 -1.27 -1.71"}, "moving_most_across_the_top": "the guest", "at_the_end": {"neighbours": {"N": {"count": 3, "shortest_Å": 2.02, "mean_Å": 2.08}, "Ta": {"count": 9, "shortest_Å": 2.7, "mean_Å": 3.02}}, "charge_e": 1.25, "volume_Å³": 14.6, "moment_μB": 0.0}, "jump_Å": 2.57, "neighbours_left_behind": 9, "other_atoms_that_moved_over_1_Å": [], "band": [[0.0, 0.0], [0.0, 0.07], [0.1, 0.31], [0.5, 0.81], [0.9, 1.24], [1.3, 1.13], [1.6, 0.82], [1.9, 0.46], [2.1, 0.12], [2.4, 0.02], [2.6, -0.07]], "moved_with_spin": false, "rise_in_the_cell's_pressure_from_start_to_top_GPa": -0.83, "estimated_change_at_a_relaxed_volume_eV": {"barrier": -0.04}}}, {"hop": 3, "cell": 2, "between_sites_of": "Ta", "barrier_eV": {"r²SCAN": 0.72, "PBEsol": 0.58, "RPBE": 0.71}, "end_over_start_eV": {"r²SCAN": -0.28, "PBEsol": -0.4, "RPBE": -0.06}, "vacancy's_formation_energy_with_no_guest_eV": {"r²SCAN": 1.71, "PBEsol": 1.98, "RPBE": 1.4}, "log10_of_the_hop's_rate_per_s": {"100 °C": {"r²SCAN": 3.2, "PBEsol": 5.0, "RPBE": 3.3, "spread": 1.8}, "400 °C": {"r²SCAN": 7.8, "PBEsol": 8.8, "RPBE": 7.8, "spread": 1.0}}, "in_r²SCAN": {"at_the_start": {"neighbours": {"N": {"count": 2, "shortest_Å": 2.12, "mean_Å": 2.13}, "Ta": {"count": 10, "shortest_Å": 2.83, "mean_Å": 3.2}}, "charge_e": 0.78, "volume_Å³": 19.4, "moment_μB": 0.0}, "at_the_top": {"neighbours": {"N": {"count": 2, "shortest_Å": 2.09, "mean_Å": 2.31}, "Ta": {"count": 10, "shortest_Å": 2.68, "mean_Å": 3.17}}, "charge_e": 0.57, "volume_Å³": 19.9, "moment_μB": 0.0, "atoms_near": "N -0.78 1.94 0.16; N 0.19 0.21 2.50; Ta -0.55 -1.76 1.94; Ta 2.08 0.00 -2.05; Ta -2.27 -1.88 -0.53; Ta -2.92 0.87 0.02; Ta -0.39 2.16 -2.19; N 1.07 -1.84 -2.31; Ta 1.24 -2.85 -0.54; Ta -1.40 1.77 2.26; Ta 0.98 2.96 0.84; N -2.43 1.85 -1.81; Ta 2.14 -0.68 2.76"}, "moving_most_across_the_top": "Ta, 2.9 Å from the guest", "at_the_end": {"neighbours": {"N": {"count": 3, "shortest_Å": 2.16, "mean_Å": 2.24}, "Ta": {"count": 12, "shortest_Å": 2.65, "mean_Å": 3.23}}, "charge_e": 1.05, "volume_Å³": 17.3, "moment_μB": 0.0}, "jump_Å": 2.0, "neighbours_left_behind": 5, "other_atoms_that_moved_over_1_Å": [], "band": [[0.0, 0.0], [0.1, 0.06], [0.4, 0.41], [0.8], [1.1, 0.72], [1.4, 0.73], [1.7, 0.37], [2.0, 0.03]], "moved_with_spin": false, "rise_in_the_cell's_pressure_from_start_to_top_GPa": -1.08, "estimated_change_at_a_relaxed_volume_eV": {"barrier": -0.02}}}, {"hop": 4, "cell": 3, "between_sites_of": "Ta", "barrier_eV": {"r²SCAN": 0.5, "PBEsol": 0.61, "RPBE": 0.48}, "end_over_start_eV": {"r²SCAN": -1.29, "PBEsol": -0.78, "RPBE": -1.31}, "vacancy's_formation_energy_with_no_guest_eV": {"PBEsol": 2.78, "RPBE": 2.59}, "log10_of_the_hop's_rate_per_s": {"100 °C": {"r²SCAN": 6.1, "PBEsol": 4.7, "RPBE": 6.5, "spread": 1.8}, "400 °C": {"r²SCAN": 9.4, "PBEsol": 8.6, "RPBE": 9.6, "spread": 1.0}}, "in_r²SCAN": {"at_the_start": {"neighbours": {"N": {"count": 5, "shortest_Å": 2.06, "mean_Å": 2.16}, "Ta": {"count": 9, "shortest_Å": 2.85, "mean_Å": 3.21}}, "charge_e": 1.92, "volume_Å³": 13.3, "moment_μB": 0.0, "atoms_near": "N -0.75 -1.80 0.67; N -1.70 1.16 0.57; N -0.68 -0.69 -1.96; N 2.13 -0.33 -0.45; N 1.02 1.97 0.28; Ta 2.45 0.78 1.23; Ta -2.16 1.15 -1.60; Ta 1.58 -1.31 -2.11; Ta -0.72 -2.71 -1.24; Ta -2.75 -0.74 1.15; Ta -0.60 3.07 -0.28; Ta -0.01 0.59 -3.49; Ta -1.39 2.05 2.60"}, "at_the_top": {"neighbours": {"N": {"count": 4, "shortest_Å": 2.08, "mean_Å": 2.18}, "Ta": {"count": 11, "shortest_Å": 2.69, "mean_Å": 3.34}}, "charge_e": 1.6, "volume_Å³": 15.6, "moment_μB": 0.0, "atoms_near": "N -0.86 -1.90 0.02; N -1.76 1.13 -0.15; N 0.96 1.98 -0.44; N 1.99 -0.30 -1.13; Ta 2.51 0.81 0.50; N -0.82 -0.75 -2.76; Ta -2.85 -0.80 0.44; Ta -1.52 2.02 1.88; Ta -0.70 3.03 -0.97; Ta 1.38 -1.26 -2.77; Ta -2.28 1.12 -2.28; Ta -0.87 -2.71 -1.92; Ta 0.90 -3.30 0.61; Ta 1.06 1.06 3.19"}, "moving_most_across_the_top": "the guest", "at_the_end": {"neighbours": {"N": {"count": 1, "shortest_Å": 2.1, "mean_Å": 2.1}, "Ta": {"count": 10, "shortest_Å": 2.82, "mean_Å": 2.98}}, "charge_e": 0.42, "volume_Å³": 18.3, "moment_μB": 0.1, "cell's_moment_μB": 0.5}, "jump_Å": 2.64, "neighbours_left_behind": 9, "other_atoms_that_moved_over_1_Å": [], "band": [[0.0, 0.0], [0.3, 0.21], [0.7, 0.46], [1.2, 0.39], [1.5, 0.32], [2.0, -0.27], [2.5, -1.05], [2.6, -1.2]], "moved_with_spin": false, "rise_in_the_cell's_pressure_from_start_to_top_GPa": 0.11, "estimated_change_at_a_relaxed_volume_eV": {"barrier": 0.0}}}], "run_times": ["r²SCAN relaxations and elastic bands in our DFT code, for a hop into a vacancy, 4 runs (107 atoms): 40 to 65 s each on one H200.", "searches for lower electronic states, and single points in r²SCAN, PBEsol and RPBE, in our DFT code, 6 runs (107 to 108 atoms): 59 to 171 s each on one H200.", "r²SCAN relaxation of an element's crystal in our DFT code (1 atoms): 11 s on 8 vCPUs (AMD EPYC).", "PBEsol relaxation of an element's crystal in our DFT code (1 atoms): 8 s on 8 vCPUs (AMD EPYC).", "RPBE relaxation of an element's crystal in our DFT code (1 atoms): 9 s on 8 vCPUs (AMD EPYC).", "searches for lower electronic states, and single points in r²SCAN, PBEsol and RPBE, in our DFT code (108 atoms): 56 s on one H100."]}